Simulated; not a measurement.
{"formula": "U3Si", "space_group": "Pm-3m", "property": "plasma frequency and Fermi velocity", "method": {"name": "r²SCAN", "program": "The DFT code and BoltzTraP2 26.3.1", "known_error": "In our tests on 28 metals, its plasma frequencies missed the measured ones by 13% in the median and were mostly too high, most of all in the magnets Fe and FeSn, at 1.7 and 2.6 times the measured."}, "notes": ["BoltzTraP2 interpolated the bands from 240 irreducible k-points. The sums over the Fermi surface are at 300 K, without spin–orbit coupling. The plasma frequency is Drude's, unscreened. All electrons are taken to have one mean free path λ, which isn't calculated. Correlations that make electrons heavier are left out.", "In reality an actinide's 5f bands are much changed by spin–orbit coupling and by correlation, which are left out, so these figures are only a rough guide wherever those bands reach the Fermi level.", "These are the figures of the magnetic order that is given, and can change much with that order.", "The remaining notes are on the crystal's structure and ground state.", "A measured crystal that otherwise matches it is reported with a distortion to a lower symmetry, which the calculated one lacks.", "A real form can lie above another if it is made at high pressure or temperature. DFT can also misrank two forms, as r²SCAN puts rutile above anatase, and hcp Co above bcc.", "A partly filled 5f shell has several states in r²SCAN, and a calculation can end in one that is up to 0.1 eV per atom above the lowest, with another gap and another ranking of the magnetic orders. In our tests, r²SCAN's volumes for metals with moments on uranium ran from 4% too small to 7% too large.", "DFT can miss strong correlation in the 5f bands of uranium, so the real states at the Fermi level may be quite different."], "caution": "The crystal's structure or ground state is in some doubt; see the notes after the results.", "structure": {"cell": {"a": 4.245}, "sites": [["U", "3c", 0, 0.5, 0.5], ["Si", "1a", 0, 0, 0]], "relaxed_in": "r²SCAN", "starting_structure": "a calculated one from the Materials Project"}, "values": {"plasma_frequency_eV": 4.57, "rms_fermi_velocity_1e5_m_per_s": 3.01, "resistivity_times_mean_free_path_1e-16_ohm_m2": 8.2, "spin_polarisation_of_current_percent": -37}, "ground_state": {"method": "r²SCAN", "program": "dft", "energy_above_hull_meV_per_atom": 41, "magnetic_order": "ferromagnetic", "kind_of_order_is_decided_in_this_method": false}, "notes_on_the_results": {"notes": ["The mean plasma frequency is 2.55 eV for the majority spin and 3.79 eV for the minority spin, which add in squares. In these sums the two spins have 1.10 and 0.59 states per eV and atom, with root-mean-square velocities of 2.09 and 4.21 × 10⁵ m/s. With one relaxation time, the current's spin polarisation is 37%, in favour of the minority spin.", "The remaining notes are on the crystal's structure and ground state.", "Another structure of this formula, one from the Materials Project in space group I4/mmm, lies 38 meV per atom below the crystal.", "The ground state's moments on uranium are the spins alone, without the orbital moments that spin–orbit coupling brings. The real moments on uranium, and their order, may be quite different, and in many such metals they vanish.", "The magnetic order is undecided, since the lowest states are too close to rank with confidence. DFT often gives a metal weak moments that the real one lacks, so this one's may not be real."]}, "run_times": {"this_property": ["r²SCAN single point with band energies, 2 runs (4 atoms, 3,456 k-points, spin-polarised): 35 s (bands at 56 k-points) and 37 s (bands at 110 k-points) on 4 vCPUs (AMD EPYC).", "r²SCAN single point with band energies, 3 runs (4 atoms, 3,456 k-points, spin-polarised): from 15 s (bands at 240 k-points) to 26 s (bands at 320 k-points) on 16 vCPUs (AMD EPYC), summing to 62 s.", "BoltzTraP2, band interpolation and Boltzmann transport, 3 runs (4 atoms, 15 bands): from 10 s (56 irreducible k-points) to 14 s (240 irreducible k-points) on 4 vCPUs (AMD EPYC), summing to 37 s.", "Together these used 24 vCPU-minutes."]}}